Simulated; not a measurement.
{"formula": "Ta", "space_group": "Im-3m", "property": "the elastic constants, and the bulk, shear and Young's moduli, in a hybrid", "method": {"name": "small strains in a hybrid, starting from the crystal as relaxed in r²SCANh", "program": "dft", "run_in": "r²SCANh", "as_run": ["The DFT code strained the relaxed crystal in r²SCANh. Its stresses are corrected for a coarse k-mesh by runs of r²SCAN. r²SCAN has next to no gap there, so that correction is rough. With unscreened exchange a metal's shear constants may be further off."], "in_general": "The crystal is strained slightly along each independent direction, in the hybrid that relaxed it and its own magnetic order. Each cell's atoms are relaxed on a coarse k-mesh, and r²SCAN's change of stress on a fine one corrects for that, except in a magnetic or correlated insulator, or where a strain nearly closes r²SCAN's gap. The moduli are Hill's means at 0 K. The DFT code relaxes the crystal and each strained cell's atoms, and gives the stresses. Our own scripts combine them and fit the constants."}, "caution": "Some of these results are doubtful; see the notes after them.", "values": {"bulk_modulus_in_GPa": 207, "shear_modulus_in_GPa": 71, "Young's_modulus_in_GPa": 191}, "structure": {"cell": {"a": 3.3}, "sites": [["Ta", "2a", 0, 0, 0]], "relaxed_in": "r²SCANh", "starting_structure": "a measured one from the Crystallography Open Database"}, "notes_on_the_results": {"notes": ["The DFT code strained the relaxed crystal in r²SCANh. Its stresses are corrected for a coarse k-mesh by runs of r²SCAN. r²SCAN has next to no gap there, so that correction is rough. With unscreened exchange a metal's shear constants may be further off.", "Elastic constants in GPa (atoms relaxed under strains of about 2%): C₁₁ = 282, C₁₂ = 169, C₄₄ = 82.9.", "A polycrystal, by Hill's mean: bulk modulus 207 GPa, shear modulus 71.1 GPa, Young's modulus 191 GPa, Poisson's ratio 0.35.", "With 4,096 k-points on the coarse mesh in place of 2,744, the bulk and shear moduli are 212 and 71.9 GPa, and single strains' stiffnesses move by up to 3%.", "Held at the hybrid's lattice and not its own, and with its atoms relaxed, r²SCAN gives a bulk modulus of 207 GPa and a shear modulus of 67.4 GPa."], "on_the_method": {"caveats": ["With 4,096 k-points on the coarse mesh in place of 2,744, the bulk and shear moduli are 212 and 71.9 GPa, and single strains' stiffnesses move by up to 3%."]}}, "run_times": {"this_calculation": ["r²SCAN relaxation in a fixed cell for the elastic constants (1 atom, 28×28×28 k-mesh, 1 step): 7 s on 4 vCPUs (Intel Xeon).", "r²SCAN relaxation in a fixed cell for the elastic constants, 2 runs (1 atom, 28×28×28 k-mesh, 1 step): 9 to 11 s each on 16 vCPUs (Intel Xeon).", "r²SCANh relaxation in a fixed cell for the elastic constants, 2 runs (1 atom, 14×14×14 k-mesh, 1 step): 54 to 92 s each on 16 vCPUs (AMD EPYC).", "r²SCAN single point for the elastic constants, 6 runs (1 atom): from 2 s (16×16×16 k-mesh) to 16 s (28×28×28 k-mesh) on 4 vCPUs (Intel Xeon), summing to 42 s.", "r²SCANh single point for the elastic constants, 2 runs (1 atom, 16×16×16 k-mesh): 1.9 to 2.1 min each on 16 vCPUs (Intel Xeon).", "Together these used 1.9 vCPU-hours."]}}